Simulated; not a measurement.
{"material": "amorphous Ge₂₉S₇₁", "nominal_atomic_percent": {"Ge": 29.0, "S": 71.0}, "how_its_cells_were_made": "A learned potential (a NEP) cooled 6 melts of about 100 atoms (starting temperature 1200 K) at 0.7 K/ps, under 0.3 GPa, and another, PET-MAD, annealed them. VASP, in r²SCAN+rVV10 without spin, then relaxed each glass's atoms and volume at 0 K. The melts were cooled under a load, which was chosen to bring six trial glasses near their measured densities. So fast a quench leaves more disorder than a real glass has, and the composition may really crystallise or unmix.", "cell": "Number 1 of 6. One cell's values scatter about the glass's.", "atoms_in_the_cell": {"Ge": 29, "S": 71}, "structure": {"method": "A learned potential's quench, last relaxed in r²SCAN+rVV10 by our DFT code.", "cubic_cell_side_angstrom": 14.14, "positions_angstrom": {"Ge": [[5.05, 13.3, 1.63], [6.98, 11.71, 9.79], [13.06, 11.07, 10.4], [2.01, 2.46, 10.18], [4.61, 0.07, 10.19], [3.84, 13.57, 5.12], [13.08, 8.21, 3.83], [1.21, 8.61, 9.44], [13.75, 2.57, 2.12], [10.23, 12.53, 9.08], [5.09, 9.7, 1.39], [12.49, 13.04, 7.55], [6.85, 13.44, 12.78], [8.23, 5.5, 6.44], [3.89, 2.55, 6.33], [3.87, 7.71, 10.23], [3.09, 1.95, 2.99], [13.76, 11.45, 14.0], [11.11, 2.7, 0.04], [11.98, 0.86, 4.58], [8.36, 2.43, 13.44], [10.14, 3.23, 6.31], [13.04, 0.36, 1.28], [6.59, 6.19, 11.83], [5.24, 3.5, 9.62], [11.2, 10.06, 1.78], [1.8, 9.22, 2.02], [7.39, 8.03, 9.11], [7.77, 9.06, 2.36]], "S": [[2.47, 0.34, 9.69], [11.53, 11.41, 0.05], [11.54, 13.78, 2.77], [4.56, 6.99, 12.2], [1.67, 3.42, 2.07], [13.51, 13.97, 5.87], [12.65, 4.06, 0.87], [10.79, 11.69, 7.08], [8.2, 3.45, 7.37], [5.96, 9.77, 3.44], [7.04, 4.68, 10.26], [2.9, 9.71, 10.4], [4.7, 4.23, 7.56], [12.52, 7.72, 5.94], [4.91, 12.24, 9.19], [6.42, 6.37, 5.39], [3.1, 11.65, 6.05], [0.66, 9.49, 0.1], [7.13, 13.43, 0.84], [3.88, 1.01, 1.11], [9.29, 10.64, 2.76], [1.49, 11.27, 4.83], [9.95, 1.2, 5.4], [4.76, 0.01, 12.4], [13.34, 9.39, 6.84], [8.22, 13.39, 9.03], [10.0, 3.63, 12.49], [12.07, 3.27, 7.49], [4.48, 3.18, 4.23], [0.06, 12.2, 11.95], [1.17, 8.96, 7.22], [5.6, 13.27, 3.77], [11.64, 6.95, 2.69], [1.66, 2.3, 6.76], [9.33, 2.25, 1.31], [1.32, 3.56, 8.33], [11.53, 0.2, 9.08], [14.12, 11.95, 8.63], [0.57, 13.07, 1.07], [8.51, 7.03, 2.97], [13.39, 8.84, 10.47], [13.01, 2.8, 4.23], [3.68, 3.59, 11.16], [7.24, 11.38, 11.97], [2.4, 11.16, 2.98], [7.96, 7.87, 11.26], [2.05, 0.42, 4.21], [7.03, 5.38, 13.9], [5.31, 7.47, 8.52], [3.57, 8.09, 1.23], [4.87, 0.58, 6.71], [0.53, 2.53, 11.84], [6.14, 1.49, 9.42], [8.46, 0.65, 12.09], [11.35, 3.61, 9.38], [6.91, 9.03, 0.29], [12.77, 10.36, 3.35], [8.98, 7.07, 7.86], [6.36, 3.45, 13.62], [9.93, 5.07, 5.05], [12.05, 5.54, 9.87], [12.74, 5.26, 11.77], [7.79, 10.13, 8.47], [12.05, 0.79, 13.49], [1.09, 7.72, 3.48], [4.12, 11.54, 0.54], [2.08, 6.56, 9.62], [0.54, 4.62, 11.91], [11.42, 8.01, 0.93], [6.8, 5.98, 3.42], [10.83, 11.15, 10.72]]}}, "density": {"method": "The volume that VASP's r²SCAN+rVV10 gave after the learned potential's quench.", "known_error": "It was about 4% under the measured density in 32 chalcogenide glasses and films.", "g_per_cm3": 2.57}, "thermal_conductivity": {"method": "Calculated by the harmonic theory of Allen and Feldman, in r²SCAN+rVV10 without spin, by our plane-wave PAW DFT code. That relaxed the cell's atoms again at its volume, to 0.003 eV/Å, and found its force constants by perturbation theory, at 300 eV and Γ. They were interpolated to 4×4×4 wavevectors, with the long-ranged forces of the Born charges. A mode's diffusivity sums its couplings to the others by the heat flux, and we gave that sum's delta function a Gaussian's standard deviation of 0.61 meV, which is four spacings of the lower half of the modes. The modes have Bose–Einstein statistics, and the structure is frozen at every temperature. Anharmonicity, the long free paths of sound waves, any electrons' heat and a film's interfaces are left out.", "known_error": "It usually reads low, and it failed its check on changes. For about 35 chalcogenide glasses and films at room temperature, it gave a median of about 0.75 of the measured value, and 0.6 to 1.15 for eight in ten. Most bulk selenides read about 0.7, as did Ge₂Sb₂Te₅, the best-measured film, while one laboratory's films and two Te-rich glasses mostly read high. It followed the changes among bulk Ge–Ga–Se glasses, but among like tellurides it did worse than assuming none. Other temperatures are unchecked, and many such glasses soften or crystallise below 600 K.", "at_300_k_w_per_m_k": 0.218, "along_x_y_and_z_at_300_k_w_per_m_k": [0.235, 0.197, 0.222], "by_temperature_w_per_m_k": {"100 K": 0.169, "150 K": 0.192, "200 K": 0.205, "250 K": 0.213, "300 K": 0.218, "400 K": 0.223, "500 K": 0.226, "600 K": 0.227}}, "dielectric_response": {"method": "Perturbation theory in r²SCAN+rVV10 by our DFT code, on one shifted k-point, with the ions' part from the harmonic modes at Γ. One soft mode can dominate that part in a cell.", "known_error": "These weren't checked against measurements, and defect levels in a quenched cell's gap can inflate them. In 99 chalcogenide cells the electronic constant was a median 6% above that of a method in VASP, and the static one 9%.", "electronic_dielectric_constant": 4.36, "static_dielectric_constant": 5.83, "mean_born_charges_e": {"Ge": 2.51, "S": -1.02}}, "run_times": ["r²SCAN+rVV10 relaxation, perturbation theory with a field and Allen–Feldman sums in our DFT code (100 atoms): 553 s on 16 vCPUs (AMD EPYC)."]}